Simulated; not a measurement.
{"formula": "NaCa2Br5", "space_group": "Cmcm", "property": "effective masses", "method": {"name": "r²SCAN+rVV10 without spin–orbit coupling or phonons, as the bare bands' conductivity masses, averaged over each edge's carriers at 300 K", "program": "The DFT code and BoltzTraP2 26.3.1", "known_error": "In our tests against HSE06 with spin–orbit coupling, r²SCAN's mean masses were 8% off for the electrons of 12 semiconductors and 13% off for the holes of nine, which were mostly too light."}, "notes": ["A carrier's mass is the harmonic mean over directions.", "The distance to the next band is the least at one k-point, among the states within 0.1 eV of the edge.", "The remaining notes are on the crystal's structure and ground state.", "The gap of a halide in r²SCAN+rVV10 is typically 25 to 35% too narrow, by our tests."], "structure": {"cell": {"a": 5.726, "b": 13.664, "c": 14.109}, "sites": [["Na", "4c", 0, 0.2153, 0.25], ["Ca", "8f", 0, 0.1417, 0.5598], ["Br", "4c", 0, 0.7712, 0.25], ["Br", "8f", 0, 0.053, 0.1214], ["Br", "8f", 0, 0.3249, 0.0566]], "relaxed_in": "r²SCAN+rVV10", "starting_structure": "a calculated one from the Alexandria database"}, "values": {"electron_mass_mₑ": 0.4, "electron_masses_by_direction_mₑ": {"along a": 0.37, "along c": 0.41, "along b": 0.41}, "electron_density_of_states_mass_mₑ": 0.39, "effective_density_of_conduction_states_at_300_K_per_cm3": 6e+18, "conduction_bottom_at": "Γ", "distance_to_the_next_conduction_band_eV": 0.34, "hole_mass_mₑ": 1.4, "hole_masses_by_direction_mₑ": {"along c": 0.48, "along b": 21, "along a": 27}, "hole_density_of_states_mass_mₑ": 3.7, "effective_density_of_valence_states_at_300_K_per_cm3": 1.8e+20, "valence_top_at": "Γ", "distance_to_the_next_valence_band_eV": 0.22}, "ground_state": {"method": "r²SCAN+rVV10", "program": "dft", "energy_above_hull_meV_per_atom": 50, "magnetic_order": "none"}, "run_times": {"this_property": ["r²SCAN+rVV10 single point with band energies, 5 runs (16 atoms, 16 k-points): from 12 s (bands at 30 k-points) to 43 s (bands at 320 k-points) on 16 vCPUs, summing to 1.9 min.", "r²SCAN+rVV10 single point with band energies (16 atoms, 16 k-points, bands at 4 k-points): 18 s on 4 vCPUs (Intel Xeon).", "BoltzTraP2, band interpolation and Boltzmann transport (16 atoms, 8 bands, 422 irreducible k-points): 10 s on 4 vCPUs (AMD EPYC).", "Together these used 32 vCPU-minutes."]}}